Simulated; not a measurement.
{"formula": "Ag5CuF8", "space_group": "I-4", "property": "electric field gradients and quadrupole couplings", "method": {"name": "r²SCAN+U (U = 3 eV on Cu)", "program": "dft", "known_error": "In our tests on 74 crystals, none a known magnet or with a U, 83 quadrupole couplings lay typically 10% from the measured ones, but small ones can be far off, and in four salts with nearly degenerate d orbitals Fe's Mössbauer splittings were mostly 1.6 to 3 times too large."}, "notes": ["The gradients are for atoms at rest. Vzz is the tensor's principal value of largest size. A coupling is the size of eQVzz/h, for the isotope's tabulated quadrupole moment Q (Stone, IAEA, INDC(NDS)-0833, 2021). A site's number counts its element's sites in the structure's order.", "The gradients are those of the magnetic state, whose order, uneven filling of the orbitals or slight distortion can give a site a gradient or an asymmetry that the structure's symmetry forbids. Where it makes a site's atoms differ, the largest is given. An NQR line leaves out the hyperfine field of that order, which would split it.", "The remaining notes are on the crystal's structure and ground state.", "r²SCAN+U can choose the wrong magnetic order, or give one to a crystal that really has none.", "Where Cu is beyond divalent, the gap and the moments can be false: r²SCAN with a U gave both to LaCuO₃, whose films are paramagnetic metals (Wang et al., arXiv:2504.07369, 2025)."], "caution": "The crystal's structure or ground state is in some doubt; see the notes after the results.", "values": {"sites": {"Ag1": {"Vzz_1e21_V_per_m2": -9.82, "asymmetry": 0.0}, "Ag2": {"Vzz_1e21_V_per_m2": 6.77, "asymmetry": 0.78}, "Cu": {"Vzz_1e21_V_per_m2": -17.9, "asymmetry": 0.0, "Vzz_axis": "along c", "isotope": "63Cu", "quadrupole_coupling_size_MHz": 95.4, "highest_NQR_line_MHz": 47.7}, "F1": {"Vzz_1e21_V_per_m2": 7.69, "asymmetry": 0.53}, "F2": {"Vzz_1e21_V_per_m2": 8.62, "asymmetry": 0.49}}}, "structure": {"cell": {"a": 6.764, "c": 7.993}, "sites": [["Ag", "2a", 0, 0, 0], ["Ag", "8g", 0.0816, 0.2416, 0.6215], ["Cu", "2c", 0, 0.5, 0.25], ["F", "8g", 0.0502, 0.2249, 0.2853], ["F", "8g", 0.066, 0.3064, 0.9512]], "relaxed_in": "r²SCAN+U (U = 3 eV on Cu)", "starting_structure": "a calculated one from the Alexandria database"}, "ground_state": {"method": "r²SCAN+U", "program": "dft", "energy_above_hull_meV_per_atom": 15, "magnetic_order": "ferromagnetic", "kind_of_order_is_decided_in_this_method": false}, "notes_on_the_results": {"notes": ["By Löwdin's projections, Cu's d orbitals hold 9.18 electrons, and dxy + dx²−y² − (dxz + dyz)/2 − dz² is −0.74, with z along the axis of Vzz. These counts move charge from anions to cations, so they compare only between sites with like neighbours, and to about 0.03 electron. A positive imbalance makes Vzz more positive, but uneven p orbitals, which aren't counted, often outweigh it.", "The remaining notes are on the crystal's structure and ground state.", "The magnetic order is undecided, since the lowest states are too close to rank with confidence.", "The gap depends on the order: in r²SCAN+U and on the same k-points, another state, with opposed spins and no net moment, has a gap that is 0.12 eV wider.", "The electrons with a U may settle in several states, and this is the lowest that a search found in this cell.", "The crystal has moments on Ag, which has no U, and in our tests on such compounds the gap in r²SCAN+U was typically a third of HSE06's."]}, "run_times": {"this_property": ["r²SCAN+U single point with electric field gradients (14 atoms, 192 k-points, spin-polarised): 95 s on 4 vCPUs (AMD EPYC).", "r²SCAN+U single point (14 atoms, 192 k-points, spin-polarised): 1.9 min on 4 vCPUs (AMD EPYC).", "Together these used 14 vCPU-minutes."]}}